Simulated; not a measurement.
{"formula": "CuNb3O8", "space_group": "P2_1/c", "property": "relaxed structure and ground state", "method": {"name": "PBE", "program": "dft", "in_general": "The crystal is relaxed with density functional theory in a plane-wave PAW code, using PBE, a GGA functional, with spin. DFT starts from a learned potential's guess (PET-MAD or PET-OMat) where that lies near the starting structure, and from the starting structure too where the guess goes far. A few collinear magnetic orders are tried wherever a moment survives, and the relaxation keeps the starting symmetry unless such an order lowers it. All this is at 0 K, for perfectly ordered crystals, without zero-point energy, spin–orbit coupling, a Hubbard U or long-range dispersion forces."}, "values": {"volume_Å3_per_atom": 11.93, "density_g_per_cm3": 5.46, "formation_energy_eV_per_atom": -2.334, "band_gap_eV": 0.8, "least_direct_gap_eV": 0.87, "magnetic_order": "none"}, "structure": {"cell": {"a": 7.626, "b": 5.074, "c": 15.478, "beta": 107.04}, "sites": [["Cu", "4e", 0.2359, 0.2425, 0.0785], ["Nb", "4e", 0.0166, 0.74, 0.1649], ["Nb", "4e", 0.2478, 0.7456, 0.4237], ["Nb", "4e", 0.493, 0.2351, 0.3331], ["O", "4e", 0.0011, 0.065, 0.0996], ["O", "4e", 0.0826, 0.5846, 0.7834], ["O", "4e", 0.147, 0.07, 0.4511], ["O", "4e", 0.2331, 0.6012, 0.154], ["O", "4e", 0.2828, 0.0802, 0.8459], ["O", "4e", 0.3477, 0.6036, 0.5383], ["O", "4e", 0.4192, 0.0687, 0.2206], ["O", "4e", 0.455, 0.5739, 0.8993]], "relaxed_in": "PBE", "starting_structure": "a calculated one from the Materials Project", "before_relaxation": {"space_group": "P2_1/c", "cell": {"a": 7.662, "b": 5.101, "c": 15.563, "beta": 107.17}, "sites": [["Cu", "4e", 0.2339, 0.2418, 0.0778], ["Nb", "4e", 0.0171, 0.7404, 0.1649], ["Nb", "4e", 0.2486, 0.7458, 0.4241], ["Nb", "4e", 0.492, 0.2355, 0.3327], ["O", "4e", 0.0027, 0.067, 0.0993], ["O", "4e", 0.0844, 0.585, 0.784], ["O", "4e", 0.1484, 0.0722, 0.4522], ["O", "4e", 0.2338, 0.5978, 0.1534], ["O", "4e", 0.2803, 0.0804, 0.8453], ["O", "4e", 0.348, 0.5996, 0.5389], ["O", "4e", 0.4165, 0.0695, 0.2192], ["O", "4e", 0.4578, 0.5749, 0.9]]}}, "notes_on_the_results": {"notes": ["Relaxed CuNb₃O₈: space group P2_1/c, 48 atoms in the primitive cell, 11.93 Å³ per atom, 5.46 g/cm³", "Neighbours: Cu has 6 O at 2.11 to 2.46 Å [CuO₆ octahedron, uneven bonds, angles 75 to 106°]. Nb1 has 6 O (5 at 1.85 to 2.07 and 1 at 2.42 Å) [NbO₆ octahedron, uneven bonds, angles 74 to 105°]. Nb2 and Nb3 have 6 O at 1.86 to 2.33 Å [NbO₆ octahedron, uneven bonds, angles 75 to 107°]. O1 and O3 have 2 Nb at 1.92 to 2.05 Å and 1 Cu at 2.11 Å. O2 and O5 have 3 Nb (2 at 1.92 to 2.11 and 1 at 2.33 to 2.42 Å, the nearest two 134° apart). O4 and O6 have 2 Nb (1 at 1.85 to 1.86 and 1 at 2.15 to 2.17 Å) and 1 Cu at 2.12 to 2.17 Å. O7 and O8 have 2 Nb at 1.87 to 2.08 Å (134 to 137° apart) and 1 Cu at 2.40 to 2.46 Å. The shortest Nb–Nb distance is 3.26 Å and Cu–Nb 3.28 Å.", "Formation energy: −2.334 eV per atom, from fcc Cu (space group Fm-3m), bcc Nb (space group Im-3m) and O₂ molecules.", "Magnetism: no moments. No lower state came from starting with parallel or opposed spins.", "Band gap (PBE): 0.80 eV, indirect, from the zone-boundary point k = (0.5, 0.5, −0.5) to a point near k = (0, 0.29, 0). The least direct gap is 0.87 eV, at a point near k = (0, 0.36, 0). Here k is in the reciprocal axes of the conventional cell."]}, "run_times": {"this_calculation": ["The learned potential PET-MAD, first guess at the structure, which DFT may not use (48 atoms): 20 s on 4 vCPUs (Intel Xeon).", "PBE single point, 3 runs (48 atoms): from 15 s (24 k-points, spin-polarised, light settings) to 69 s (64 k-points) on 16 vCPUs (AMD EPYC), summing to 1.8 min.", "PBE single point (48 atoms, 24 k-points, light settings): 28 s on 4 vCPUs (Intel Xeon).", "PBE relaxation (48 atoms, 36 k-points, 9 steps): 24 s on 16 vCPUs (AMD EPYC).", "PBE single point with band energies, 3 runs (48 atoms, 40 k-points): from 13 s (bands at 15 k-points) to 2.0 min (bands at 101 k-points) on 16 vCPUs, summing to 4.0 min.", "Together these used 1.7 vCPU-hours."]}}